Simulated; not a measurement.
{"formula": "Ni2SiO4", "space_group": "Fd-3m", "property": "electric field gradients and quadrupole couplings", "method": {"name": "r²SCAN+U (U = 2.4 eV on Ni)", "program": "our DFT code", "known_error": "In our tests on 74 crystals, none a known magnet or with a U, 83 quadrupole couplings lay typically 10% from the measured ones, but small ones can be far off, and in four salts with nearly degenerate d orbitals Fe's Mössbauer splittings were mostly 1.6 to 3 times too large."}, "notes": ["The gradients are for atoms at rest. Vzz is the tensor's principal value of largest size. A coupling is the size of eQVzz/h, for the isotope's tabulated quadrupole moment Q (Stone, IAEA, INDC(NDS)-0833, 2021).", "The gradient at Ni is less sure than the known error says. In our repeats of gradients over 0.3 × 10²¹ V/m² that passed our other checks, our DFT code's and VASP's sizes differed by over a quarter at 17 of 48 sites of Ni and 12 of 44 of Ir, against 4% of all others.", "The gradients are those of the magnetic state, whose order, uneven filling of the orbitals or slight distortion can give a site a gradient or an asymmetry that the structure's symmetry forbids. Where it makes a site's atoms differ, the largest is given. An NQR line leaves out the hyperfine field of that order, which would split it.", "The remaining notes are on the crystal's structure and ground state.", "The measured crystal that matches it was made under high pressure, and may be only metastable at normal pressure.", "In our tests on oxides of divalent Mn or Ni, the gap in r²SCAN with a U was mostly too narrow, by up to 1.8 eV.", "r²SCAN+U can choose the wrong magnetic order, or give one to a crystal that really has none."], "structure": {"origin_choice": 2, "cell": {"a": 8.057}, "sites": [["Ni", "16c", 0, 0, 0], ["Si", "8b", 0.375, 0.375, 0.375], ["O", "32e", 0.2563, 0.2563, 0.2563]], "relaxed_in": "r²SCAN+U (U = 2.4 eV on Ni)", "starting_structure": "a measured one from the Crystallography Open Database"}, "values": {"sites": {"Ni": {"Vzz_1e21_V_per_m2": 0.093, "asymmetry": 0.16, "isotope": "61Ni", "quadrupole_coupling_size_MHz": 0.365, "highest_NQR_line_MHz": 0.183}, "Si": {"Vzz_1e21_V_per_m2": 0.02, "asymmetry": 0.0}, "O": {"Vzz_1e21_V_per_m2": 7.58, "asymmetry": 0.0, "Vzz_axis": "along ⟨111⟩ (towards a neighbouring Si)", "isotope": "17O", "quadrupole_coupling_size_MHz": 4.69, "highest_NQR_line_MHz": 1.41}}}, "ground_state": {"method": "r²SCAN+U", "program": "our DFT code", "energy_above_hull_meV_per_atom": 0, "magnetic_order": "antiferromagnetic"}, "notes_on_the_results": {"notes": ["By Löwdin's projections, O's p orbital along the axis of Vzz holds 1.64 electrons, and the two across it 1.80 each on average. These counts move charge from anions to cations, so they compare only between sites with like neighbours, and to about 0.03 electron. So small an imbalance says little about the gradient."]}, "run_times": {"this_property": ["Our DFT code, r²SCAN+U single point with electric field gradients (28 atoms, 216 k-points, spin-polarised): 66 s on 16 vCPUs (Intel Xeon).", "Our DFT code, r²SCAN+U single point (28 atoms, 216 k-points, spin-polarised): 52 s on 16 vCPUs (AMD EPYC).", "Together these used 31 vCPU-minutes."]}}